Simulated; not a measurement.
{"material": "CuPd(110) on TiN(001) (rock salt structure)", "family": "metal films on conducting carbides and nitrides", "design": {"metal": "CuPd(110)", "substrate": "TiN(001)"}, "interface": "CuPd(110) on TiN(001) (rock salt structure)", "metal_structure": "caesium chloride", "model": "A clean film on a clean face, at 0 K. It is strained to a common cell with at least six of its atoms to a layer, and never to a smaller one or a multiple of that, even where the two lattices match, so it usually meets the face at many different sites. The work of adhesion is the work to part them, or twice the metal's surface energy if that is less. The contact angle follows from it by the Young–Dupré equation.", "method": "r²SCAN+rVV10 with PAW at 450 eV, in the DFT code. The learned potential PET-MAD searched for the face's reconstruction and the film's placing, and DFT relaxed the lowest that it found, with the ceramic's lower half held and the film's outer layers rigid. There is no dipole correction. Each material's crystal and surface energy, and an insulator's band edges, were calculated once beforehand, and aren't among this design's timed runs.", "check_against_measurements": {"summary": "The work of adhesion was compared with published wetting, mostly read at second hand (Samsonov 1980, Xiao 1996, Nicholas 1998, Frage 2002, and others). Nearly all is of liquid drops, whose works were divided by 0.78, the median ratio of the liquids' measured tensions to the calculated surface energies. Only six pairs on these crystals were scored, too few for a verdict. Changes between Ag, Cu, Co and Ni on TiN were 0.89 J/m² off, against 1.68 for predicting none. The one change of substrate was 2.7 J/m² off, against a single doubtful angle for Co on ZrN, so the least change is supported only for a change of metal. On TiN and TiC, Ag, Cu, Co and Sn came out 0.5 to 1.2 J/m² too high. Pairs that reacted in the laboratory or were disputed were left out, though some are allowed here, such as Co on TiC. The angle was not scored, and the height is unchecked. Those six are all on the rock salt structure. Two that were found later, Cu on Mo₂C and Ag on Ti₂SnC, were missed by 0.1 and 0.2 J/m². The second was calculated to wet fully, so its value is just twice silver's surface energy. The other structures are unchecked, as are films of Sb, Bi and compounds.", "properties": {"work of adhesion": {"bar": "missed, with an error in a change of 1.30 J/m² where at most 0.45 was allowed, on 4 independent changes where 8 were needed", "least_change_taken_as_resolved": "1.5 J/m²"}}}, "warnings": ["The film is perfectly ordered, and none of its elements is let gather at a face. Its contact angle is only formal."], "work_of_adhesion_J_per_m2": 2.46, "work_to_part_J_per_m2": 2.46, "work_to_part_before_sides_relax_J_per_m2": 3.06, "work_to_part_by_PET_MAD_J_per_m2": 1.52, "given_back_as_sides_relax_J_per_m2": {"film": 0.17, "ceramic": 0.43}, "contact_angle_degrees": 75, "metal_surface_energy_J_per_m2": 1.95, "ceramic_surface_energy_mean_of_both_faces_J_per_m2": 1.86, "first_layer_above_highest_ceramic_atom_angstrom": 2.23, "first_layer_to_nearest_ceramic_atom": {"Cu–Ti": {"least_angstrom": 2.55, "mean_angstrom": 2.68, "film_atoms": 7, "film_atoms_near_the_least": 7, "near_means_within_angstrom": 0.35}, "Cu–N": {"least_angstrom": 2.12, "mean_angstrom": 2.6, "film_atoms": 7, "film_atoms_near_the_least": 3, "near_means_within_angstrom": 0.35}, "Pd–Ti": {"least_angstrom": 2.45, "mean_angstrom": 2.63, "film_atoms": 7, "film_atoms_near_the_least": 5, "near_means_within_angstrom": 0.35}, "Pd–N": {"least_angstrom": 2.16, "mean_angstrom": 2.59, "film_atoms": 7, "film_atoms_near_the_least": 4, "near_means_within_angstrom": 0.35}}, "in_the_top_angstrom_of_a_cell_of_the_bare_face": "1 N and 1 Ti", "area_angstrom2": 89.3, "film_principal_strains": [0.0175, 0.0073], "angle_as_laid_between_film_shortest_in_plane_bond_and_face_shortest_repeat_degrees": 9.5, "k_mesh": [6, 1, 1], "crystals": ["CuPd is indexed in Pm-3m, with a = 2.966 Å, as DFT relaxed it. It started from the Crystallography Open Database's entry 9008813, which PET-MAD relaxed first."], "structure_relaxed_by_PET_MAD": {"cell_angstrom": [[2.988, 2.988, 0.0], [-14.938, 14.938, 0.0], [0.0, 0.0, 26.082]], "elements": ["Ti", "Ti", "Ti", "Ti", "Ti", "Ti", "Ti", "Ti", "Ti", "Ti", "N", "N", "N", "N", "N", "N", "N", "N", "N", "N", "Ti", "Ti", "Ti", "Ti", "Ti", "Ti", "Ti", "Ti", "Ti", "Ti", "N", "N", "N", "N", "N", "N", "N", "N", "N", "N", "Ti", "Ti", "Ti", "Ti", "Ti", "Ti", "Ti", "Ti", "Ti", "Ti", "N", "N", "N", "N", "N", "N", "N", "N", "N", "N", "Ti", "Ti", "Ti", "Ti", "Ti", "Ti", "Ti", "Ti", "Ti", "Ti", "N", "N", "N", "N", "N", "N", "N", "N", "N", "N", "Pd", "Pd", "Pd", "Pd", "Pd", "Pd", "Pd", "Cu", "Cu", "Cu", "Cu", "Cu", "Cu", "Cu", "Pd", "Pd", "Pd", "Pd", "Pd", "Pd", "Pd", "Cu", "Cu", "Cu", "Cu", "Cu", "Cu", "Cu", "Pd", "Pd", "Pd", "Pd", "Pd", "Pd", "Pd", "Cu", "Cu", "Cu", "Cu", "Cu", "Cu", "Cu", "Pd", "Pd", "Pd", "Pd", "Pd", "Pd", "Pd", "Cu", "Cu", "Cu", "Cu", "Cu", "Cu", "Cu"], "positions_angstrom": [[-10.457, 13.444, 5.66], [-10.457, 16.432, 5.66], [-7.469, 10.456, 5.66], [-7.469, 13.444, 5.66], [-4.482, 7.469, 5.66], [-4.482, 10.456, 5.66], [-1.494, 4.481, 5.66], [-1.494, 7.469, 5.66], [1.494, 1.493, 5.66], [1.494, 4.481, 5.66], [-11.951, 14.938, 5.5], [2.987, 2.987, 5.5], [-8.963, 11.95, 5.5], [-8.963, 14.938, 5.5], [-5.976, 8.963, 5.5], [-5.976, 11.95, 5.5], [-2.988, 5.975, 5.5], [-2.988, 8.963, 5.5], [-0.0, 2.987, 5.5], [-0.0, 5.975, 5.5], [-11.95, 11.95, 7.657], [-11.95, 14.938, 7.657], [-8.963, 8.963, 7.657], [-8.963, 11.95, 7.657], [-5.975, 5.975, 7.657], [-5.975, 8.963, 7.657], [-2.988, 2.988, 7.657], [-2.988, 5.975, 7.657], [0.0, 0.0, 7.657], [-0.0, 2.988, 7.657], [-10.457, 13.444, 7.657], [-13.444, 13.444, 7.657], [-7.469, 10.457, 7.657], [-10.457, 10.457, 7.657], [-4.482, 7.469, 7.657], [-7.469, 7.469, 7.657], [-1.494, 4.481, 7.657], [-4.482, 4.481, 7.657], [1.494, 1.494, 7.657], [-1.494, 1.494, 7.657], [-10.459, 13.448, 9.749], [-13.447, 13.448, 9.758], [-7.466, 10.455, 9.753], [-10.457, 10.459, 9.766], [-4.48, 7.468, 9.733], [-7.465, 7.466, 9.758], [-1.493, 4.483, 9.751], [-4.485, 4.486, 9.758], [1.492, 1.497, 9.736], [-1.491, 1.492, 9.76], [-11.95, 14.94, 9.82], [0.002, 0.0, 9.807], [-8.961, 11.951, 9.823], [-11.95, 11.953, 9.813], [-5.971, 8.96, 9.82], [-8.958, 8.961, 9.812], [-2.985, 5.975, 9.821], [-5.973, 5.975, 9.807], [0.002, 2.988, 9.821], [-2.986, 2.989, 9.803], [-8.969, 14.946, 11.88], [-11.962, 14.952, 11.907], [-5.968, 11.944, 11.875], [-8.957, 11.947, 11.96], [-2.986, 8.963, 11.882], [-5.958, 8.948, 11.914], [-0.001, 5.979, 11.865], [-2.985, 5.976, 11.942], [2.989, 2.988, 11.877], [-0.002, 2.992, 11.96], [-10.462, 13.455, 11.891], [-10.465, 16.444, 11.906], [-7.457, 10.45, 11.874], [-7.468, 13.447, 11.847], [-4.474, 7.468, 11.856], [-4.463, 10.442, 11.906], [-1.493, 4.486, 11.83], [-1.503, 7.483, 11.884], [1.494, 1.498, 11.867], [1.505, 4.475, 11.87], [-10.235, 19.191, 14.122], [-12.361, 21.318, 14.438], [-14.379, 23.335, 14.408], [-16.553, 25.507, 14.114], [-18.822, 27.78, 14.25], [-20.832, 29.79, 14.476], [-22.861, 31.818, 14.161], [-12.817, 18.786, 14.283], [-14.861, 20.831, 14.497], [-16.911, 22.878, 14.206], [-19.22, 25.188, 14.098], [-21.323, 27.294, 14.454], [-23.347, 29.317, 14.42], [-25.496, 31.464, 14.085], [-11.645, 17.605, 16.295], [-13.771, 19.73, 16.461], [-15.99, 21.948, 16.436], [-18.092, 24.052, 16.261], [-20.163, 26.122, 16.376], [-22.353, 28.311, 16.496], [-24.523, 30.482, 16.353], [-11.191, 20.138, 16.377], [-13.389, 22.334, 16.507], [-15.57, 24.517, 16.346], [-17.632, 26.579, 16.259], [-19.747, 28.692, 16.472], [-21.972, 30.918, 16.435], [-24.055, 33.002, 16.215], [-10.183, 19.126, 18.485], [-12.317, 21.26, 18.485], [-14.451, 23.394, 18.485], [-16.585, 25.528, 18.485], [-18.719, 27.662, 18.485], [-20.853, 29.796, 18.485], [-22.987, 31.93, 18.485], [-12.743, 18.699, 18.485], [-14.877, 20.833, 18.485], [-17.011, 22.967, 18.485], [-19.145, 25.101, 18.485], [-21.279, 27.235, 18.485], [-23.414, 29.369, 18.485], [-25.548, 31.503, 18.485], [-11.676, 17.632, 20.582], [-13.81, 19.766, 20.582], [-15.944, 21.9, 20.582], [-18.078, 24.034, 20.582], [-20.212, 26.168, 20.582], [-22.346, 28.302, 20.582], [-24.48, 30.436, 20.582], [-11.25, 20.192, 20.582], [-13.384, 22.327, 20.582], [-15.518, 24.461, 20.582], [-17.652, 26.595, 20.582], [-19.786, 28.729, 20.582], [-21.92, 30.863, 20.582], [-24.054, 32.997, 20.582]]}, "structure_relaxed_by_DFT": {"cell_angstrom": [[2.988, 2.988, 0.0], [-14.938, 14.938, 0.0], [0.0, 0.0, 26.082]], "elements": ["Ti", "Ti", "Ti", "Ti", "Ti", "Ti", "Ti", "Ti", "Ti", "Ti", "N", "N", "N", "N", "N", "N", "N", "N", "N", "N", "Ti", "Ti", "Ti", "Ti", "Ti", "Ti", "Ti", "Ti", "Ti", "Ti", "N", "N", "N", "N", "N", "N", "N", "N", "N", "N", "Ti", "Ti", "Ti", "Ti", "Ti", "Ti", "Ti", "Ti", "Ti", "Ti", "N", "N", "N", "N", "N", "N", "N", "N", "N", "N", "Ti", "Ti", "Ti", "Ti", "Ti", "Ti", "Ti", "Ti", "Ti", "Ti", "N", "N", "N", "N", "N", "N", "N", "N", "N", "N", "Pd", "Pd", "Pd", "Pd", "Pd", "Pd", "Pd", "Cu", "Cu", "Cu", "Cu", "Cu", "Cu", "Cu", "Pd", "Pd", "Pd", "Pd", "Pd", "Pd", "Pd", "Cu", "Cu", "Cu", "Cu", "Cu", "Cu", "Cu", "Pd", "Pd", "Pd", "Pd", "Pd", "Pd", "Pd", "Cu", "Cu", "Cu", "Cu", "Cu", "Cu", "Cu", "Pd", "Pd", "Pd", "Pd", "Pd", "Pd", "Pd", "Cu", "Cu", "Cu", "Cu", "Cu", "Cu", "Cu"], "positions_angstrom": [[-10.457, 13.444, 5.66], [-10.457, 16.432, 5.66], [-7.469, 10.456, 5.66], [-7.469, 13.444, 5.66], [-4.482, 7.469, 5.66], [-4.482, 10.456, 5.66], [-1.494, 4.481, 5.66], [-1.494, 7.469, 5.66], [1.494, 1.493, 5.66], [1.494, 4.481, 5.66], [-11.951, 14.938, 5.5], [2.987, 2.987, 5.5], [-8.963, 11.95, 5.5], [-8.963, 14.938, 5.5], [-5.976, 8.963, 5.5], [-5.976, 11.95, 5.5], [-2.988, 5.975, 5.5], [-2.988, 8.963, 5.5], [-0.0, 2.987, 5.5], [-0.0, 5.975, 5.5], [-11.95, 11.95, 7.657], [-11.95, 14.938, 7.657], [-8.963, 8.963, 7.657], [-8.963, 11.95, 7.657], [-5.975, 5.975, 7.657], [-5.975, 8.963, 7.657], [-2.988, 2.988, 7.657], [-2.988, 5.975, 7.657], [0.0, 0.0, 7.657], [0.0, 2.988, 7.657], [-10.457, 13.444, 7.657], [-13.444, 13.444, 7.657], [-7.469, 10.457, 7.657], [-10.457, 10.457, 7.657], [-4.482, 7.469, 7.657], [-7.469, 7.469, 7.657], [-1.494, 4.481, 7.657], [-4.482, 4.481, 7.657], [1.494, 1.494, 7.657], [-1.494, 1.494, 7.657], [-10.45, 13.436, 9.748], [-13.448, 13.447, 9.755], [-7.478, 10.465, 9.751], [-10.458, 10.458, 9.764], [-4.475, 7.462, 9.722], [-7.468, 7.467, 9.754], [-1.494, 4.481, 9.749], [-4.484, 4.484, 9.762], [1.483, 1.504, 9.727], [-1.495, 1.494, 9.763], [-11.952, 14.939, 9.816], [-0.003, 0.002, 9.806], [-8.964, 11.951, 9.821], [-11.954, 11.953, 9.814], [-5.976, 8.963, 9.817], [-8.962, 8.961, 9.811], [-2.987, 5.974, 9.823], [-5.975, 5.975, 9.808], [-0.003, 2.99, 9.821], [-2.99, 2.99, 9.806], [-8.979, 14.953, 11.895], [-11.967, 14.953, 11.881], [-5.964, 11.938, 11.891], [-8.961, 11.948, 11.97], [-2.993, 8.967, 11.878], [-5.959, 8.946, 11.89], [-0.004, 5.979, 11.891], [-2.997, 5.984, 11.946], [2.99, 2.984, 11.877], [-0.001, 2.989, 11.967], [-10.468, 13.454, 11.868], [-10.468, 16.442, 11.883], [-7.462, 10.448, 11.855], [-7.471, 13.446, 11.813], [-4.483, 7.47, 11.834], [-4.471, 10.445, 11.881], [-1.495, 4.483, 11.8], [-1.505, 7.48, 11.872], [1.492, 1.494, 11.84], [1.497, 4.477, 11.843], [-10.268, 19.225, 14.006], [-12.367, 21.322, 14.374], [-14.363, 23.318, 14.328], [-16.523, 25.481, 13.991], [-18.845, 27.802, 14.149], [-20.837, 29.793, 14.413], [-22.844, 31.801, 14.064], [-12.854, 18.823, 14.21], [-14.858, 20.826, 14.435], [-16.865, 22.834, 14.092], [-19.229, 25.2, 14.001], [-21.334, 27.303, 14.409], [-23.331, 29.3, 14.368], [-25.495, 31.465, 14.0], [-11.645, 17.607, 16.169], [-13.771, 19.733, 16.367], [-15.993, 21.956, 16.33], [-18.087, 24.05, 16.115], [-20.15, 26.111, 16.263], [-22.352, 28.314, 16.406], [-24.533, 30.495, 16.236], [-11.186, 20.135, 16.279], [-13.39, 22.34, 16.416], [-15.569, 24.519, 16.245], [-17.625, 26.574, 16.152], [-19.736, 28.685, 16.37], [-21.98, 30.929, 16.337], [-24.06, 33.01, 16.11], [-10.182, 19.129, 18.36], [-12.316, 21.263, 18.36], [-14.45, 23.397, 18.36], [-16.584, 25.531, 18.36], [-18.718, 27.665, 18.36], [-20.852, 29.799, 18.36], [-22.986, 31.933, 18.36], [-12.743, 18.702, 18.36], [-14.877, 20.836, 18.36], [-17.011, 22.97, 18.36], [-19.145, 25.104, 18.36], [-21.279, 27.238, 18.36], [-23.413, 29.372, 18.36], [-25.547, 31.506, 18.36], [-11.676, 17.635, 20.457], [-13.81, 19.769, 20.457], [-15.944, 21.903, 20.457], [-18.078, 24.037, 20.457], [-20.212, 26.171, 20.457], [-22.346, 28.305, 20.457], [-24.48, 30.439, 20.457], [-11.249, 20.196, 20.457], [-13.383, 22.33, 20.457], [-15.517, 24.464, 20.457], [-17.651, 26.598, 20.457], [-19.785, 28.732, 20.457], [-21.919, 30.866, 20.457], [-24.053, 33.0, 20.457]]}, "run_times": ["search of a film's placings with PET-MAD (136 atoms): 52 s on 16 vCPUs (Intel Xeon).", "r²SCAN+rVV10 relaxation of a slab, 5 runs (56 to 136 atoms): 58 to 483 s each on 16 vCPUs (AMD EPYC, Intel Xeon)."]}